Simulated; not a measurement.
{"formula": "Tl3PaSb3S8", "space_group": "R-3m", "property": "magnetic ground state among collinear orders", "method": {"name": "r²SCAN+rVV10", "program": "dft", "known_error": "On compounds of Ce, Yb and the actinides in our tests, it told rightly whether a magnet has a net moment or is an antiferromagnet in 29 of 41, and gave moments to 30 of 43 that have no magnetic order. Its competing phases and elements may have used any of our builds. Put on one zero, their energies agreed within 0.13 meV per atom in nine of ten, but about one magnetic run in fifty ended in another state."}, "notes": ["The moments are spins alone, and a site's is that within a sphere whose radius is about 0.4 of its atom's shortest bond.", "The values with spin–orbit coupling rest on a further run, with no atom moved and the spins started along c. All the others leave it out.", "Few compounds of Pa have been made, so a missing competing phase is likelier than usual.", "A partly filled 5f shell has several states in r²SCAN, and a calculation can end in one that is up to 0.1 eV per atom above the lowest, with another gap and another ranking of the magnetic orders.", "The moments on protactinium are the spins alone, without the orbital moment, which opposes the spin and is usually as large or larger. The real moments on protactinium, and their order, may be quite different, or they may vanish.", "r²SCAN puts the filled 5f levels of protactinium too high and the empty ones too low, which can close a gap.", "r²SCAN+rVV10 can give a metal moments that are too large, or that the real one lacks, and can choose the wrong order."], "caution": "Some of these results are doubtful; see the notes after them.", "structure": {"cell": {"a": 8.009, "c": 22.127}, "sites": [["Tl", "9d", 0.5, 0, 0.5], ["Pa", "3a", 0, 0, 0], ["Sb", "9e", 0.5, 0, 0], ["S", "6c", 0, 0, 0.2644], ["S", "18h", 0.1654, 0.8346, 0.0671]], "relaxed_in": "r²SCAN+rVV10", "starting_structure": "a calculated one from the Alexandria database"}, "values": {"magnetic_order": "antiferromagnetic", "kind_of_order_is_decided_in_this_method": true, "net_moment_μB_per_formula_unit": 0.0, "site_moments_μB": {"Pa": [0.83, -0.83]}, "with_spin_orbit": {"sizes_of_spin_moments_μB": {"Pa": 0.67}}, "without_it_on_the_same_k_points": {"sizes_of_spin_moments_μB": {"Pa": 0.82}}, "list_of_orders": [{"order": "the ground state's order (spins opposed in 2/3 of the Pa–Pa pairs at 8.01 Å and 1/3 at 8.71 Å)", "energy_meV_per_magnetic_atom": -8.4}, {"order": "spins opposed in 2/3 of the Pa–Pa pairs at 8.01 Å and 2/3 at 8.71 Å", "energy_meV_per_magnetic_atom": -6.4}, {"order": "spins opposed in none of the Pa–Pa pairs at 8.01 Å and all at 8.71 Å", "energy_meV_per_magnetic_atom": -4.1}, {"order": "parallel spins", "energy_meV_per_magnetic_atom": 0}]}, "ground_state": {"method": "r²SCAN+rVV10", "program": "dft", "energy_above_hull_meV_per_atom": 64}, "notes_on_the_results": {"notes": ["By their coarse meshes of k-points, the list's energies can be several meV off.", "Spins are opposed in 2/3 of the Pa–Pa pairs at 8.01 Å and in 1/3 at 8.71 Å. The spins form alternating (101) layers, 6.6 Å apart. With its spins parallel, the net moment is 0.90 μB per formula unit, which counts the spin outside the spheres too.", "This is the lowest state found from seven collinear starts. The list's distances and energies, per Pa, are from rougher runs with fewer k-points, on the structure relaxed from parallel spins. With the two compared states relaxed and with the full k-points, this state lies 7.3 meV per Pa below parallel spins. The list leaves out the state without moments, which lies at +255.", "The ground state's bands, in r²SCAN+rVV10, touch or overlap only slightly, and that functional can close a real gap.", "Spin–orbit coupling takes the ground state's density of states at the Fermi level from 0.07 to 0.24 per eV per atom."]}}